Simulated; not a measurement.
{"formula": "Rb2KRuOF5", "space_group": "I4mm", "property": "effective masses", "method": {"name": "r²SCAN without spin–orbit coupling or phonons, as the bare bands' conductivity masses, averaged over each edge's carriers at 300 K", "program": "The DFT code and BoltzTraP2 26.3.1"}, "notes": ["A carrier's mass is the harmonic mean over directions.", "The distance to the next band is the least at one k-point, among the states within 0.1 eV of the edge.", "The moments are held in their order, which a real crystal may have lost at 300 K. Another order, even of nearly the same energy, can halve or double a heavy mass.", "Values are capped at 50 mₑ. A heavier mass is only rough, and the interpolation's noise can make it far too light.", "The remaining notes are on the crystal's structure and ground state.", "r²SCAN can choose the wrong magnetic order, or give one to a crystal that really has none."], "caution": "Some of these results are doubtful; see the notes after them.", "structure": {"cell": {"a": 6.333, "c": 8.867}, "sites": [["Rb", "4b", 0, 0.5, 0], ["K", "2a", 0, 0, 0.2475], ["Ru", "2a", 0, 0, 0.7596], ["O", "2a", 0, 0, 0.9592], ["F", "2a", 0, 0, 0.5292], ["F", "8c", 0.2225, 0.2225, 0.7468]], "relaxed_in": "r²SCAN", "starting_structure": "a calculated one from the Open Quantum Materials Database"}, "values": {"electron_mass_mₑ": 26, "electron_masses_by_direction_mₑ": {"in the ab plane": 18, "along c": "over 50"}, "electron_density_of_states_mass_mₑ": 26, "effective_density_of_conduction_states_at_300_K_per_cm3": 3.3e+21, "distance_to_the_next_conduction_band_of_its_spin_eV": 0.0, "hole_mass_mₑ": 19, "hole_masses_by_direction_mₑ": {"in the ab plane": 13, "along c": "over 50"}, "hole_density_of_states_mass_mₑ": 12, "effective_density_of_valence_states_at_300_K_per_cm3": 1.1e+21, "distance_to_the_next_valence_band_of_its_spin_eV": 0.35}, "ground_state": {"method": "r²SCAN", "program": "dft", "energy_above_hull_meV_per_atom": 9, "magnetic_order": "antiferromagnetic"}, "notes_on_the_results": {"notes": ["Electrons: 18.2 mₑ in the ab plane and 160 along c, with a harmonic mean of 25.9. Their density-of-states mass, with all bands and valleys, is 25.8 mₑ. Two bands of one spin meet at the edge, to within 5 meV.", "Holes: 12.8 mₑ in the ab plane and over 100000 along c, with a harmonic mean of 19.3. Their density-of-states mass, with all bands and valleys, is 12.5 mₑ. At the edge's own wavevector, the next band of its spin lies 0.52 eV lower. Among the states within 0.1 eV of the edge, that vertical distance falls to about 0.35 eV.", "The gap of these bands, 1.56 eV, is well under HSE06's, 3.31, so their edges may be other states than the real ones, or have other shapes.", "The magnetic cell is twice as large as the crystal's primitive cell. That folds the bands, so the next band can be the same one, brought from another wavevector.", "The remaining notes are on the crystal's structure and ground state.", "Without a U, the gap in r²SCAN of a compound with moments on an open d shell can be several times too narrow.", "The ground state leaves out spin–orbit coupling, which is strong on Ru, and can change or remove the moments, and with them the order and any gap."], "on_the_method": {"known_error": "We have no test on magnets or on bands as narrow as its electrons' and holes', whose masses depend strongly on the functional, and whose real carriers often hop as small polarons."}}, "run_times": {"this_property": ["r²SCAN single point with band energies, 5 runs (20 atoms, 108 k-points, spin-polarised): from 20 s (bands at 1 k-point) to 2.6 min (bands at 320 k-points) on 16 vCPUs (Intel Xeon), summing to 6.9 min.", "BoltzTraP2, band interpolation and Boltzmann transport (20 atoms, 10 bands, 89 irreducible k-points): 3 s on 4 vCPUs (AMD EPYC).", "Together these used 1.9 vCPU-hours."]}}